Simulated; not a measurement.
{"formula": "Na2Co2(C2O4)3·2H2O", "space_group": "P2_1/c", "property": "electric field gradients and quadrupole couplings", "method": {"name": "r²SCAN+U+rVV10 (U = 2.3 eV on Co)", "program": "dft", "known_error": "In our tests on 74 crystals, none a known magnet or with a U, 83 quadrupole couplings lay typically 10% from the measured ones, but small ones can be far off, and in four salts with nearly degenerate d orbitals Fe's Mössbauer splittings were mostly 1.6 to 3 times too large."}, "notes": ["The gradients are for atoms at rest. Vzz is the tensor's principal value of largest size. A coupling is the size of eQVzz/h, for the isotope's tabulated quadrupole moment Q (Stone, IAEA, INDC(NDS)-0833, 2021). A site's number counts its element's sites in the structure's order.", "The gradients are those of the magnetic state, whose order, uneven filling of the orbitals or slight distortion can give a site a gradient or an asymmetry that the structure's symmetry forbids. Where it makes a site's atoms differ, the largest is given. An NQR line leaves out the hyperfine field of that order, which would split it.", "Our tests had no ²H. Where water or a CH₃, NH₃ or NH₄ group turns, a measured coupling is an average, and can be far smaller.", "The remaining notes are on the crystal's structure and ground state.", "In our tests on oxides, the gap in r²SCAN with a U missed measured ones by 0.5 eV on average, and was about as often too wide as too narrow.", "r²SCAN+U+rVV10 can choose the wrong magnetic order, or give one to a crystal that really has none."], "caution": "The crystal's structure or ground state is in some doubt; see the notes after the results.", "values": {"sites": {"Na": {"Vzz_1e21_V_per_m2": -0.99, "asymmetry": 0.16, "Vzz_axis": "along a (towards a neighbouring O)", "isotope": "23Na", "quadrupole_coupling_size_MHz": 2.5, "highest_NQR_line_MHz": 1.26}, "Co": {"Vzz_1e21_V_per_m2": 10.5, "asymmetry": 0.15, "isotope": "59Co", "quadrupole_coupling_size_MHz": 106, "highest_NQR_line_MHz": 22.7}, "H1": {"Vzz_1e21_V_per_m2": 3.36, "asymmetry": 0.11, "isotope": "2H", "quadrupole_coupling_size_MHz": 0.232, "highest_NQR_line_MHz": 0.18}, "H2": {"Vzz_1e21_V_per_m2": 2.97, "asymmetry": 0.12, "isotope": "2H", "quadrupole_coupling_size_MHz": 0.205, "highest_NQR_line_MHz": 0.16}, "C1": {"Vzz_1e21_V_per_m2": 3.64, "asymmetry": 0.26}, "C2": {"Vzz_1e21_V_per_m2": 3.77, "asymmetry": 0.36}, "C3": {"Vzz_1e21_V_per_m2": 3.73, "asymmetry": 0.28}, "O1": {"Vzz_1e21_V_per_m2": -13.1, "asymmetry": 0.58, "isotope": "17O", "quadrupole_coupling_size_MHz": 8.12, "highest_NQR_line_MHz": 2.3}, "O2": {"Vzz_1e21_V_per_m2": -11.0, "asymmetry": 0.63, "isotope": "17O", "quadrupole_coupling_size_MHz": 6.84, "highest_NQR_line_MHz": 1.92}, "O3": {"Vzz_1e21_V_per_m2": -11.1, "asymmetry": 0.63, "isotope": "17O", "quadrupole_coupling_size_MHz": 6.86, "highest_NQR_line_MHz": 1.93}, "O4": {"Vzz_1e21_V_per_m2": -12.5, "asymmetry": 0.74, "isotope": "17O", "quadrupole_coupling_size_MHz": 7.75, "highest_NQR_line_MHz": 2.14}, "O5": {"Vzz_1e21_V_per_m2": -10.8, "asymmetry": 0.75, "isotope": "17O", "quadrupole_coupling_size_MHz": 6.68, "highest_NQR_line_MHz": 1.84}, "O6": {"Vzz_1e21_V_per_m2": -13.0, "asymmetry": 0.38, "isotope": "17O", "quadrupole_coupling_size_MHz": 8.02, "highest_NQR_line_MHz": 2.34}, "O7": {"Vzz_1e21_V_per_m2": -11.3, "asymmetry": 0.64, "isotope": "17O", "quadrupole_coupling_size_MHz": 6.98, "highest_NQR_line_MHz": 1.96}}}, "structure": {"cell": {"a": 5.868, "b": 15.486, "c": 6.81, "beta": 99.61}, "sites": [["Na", "4e", 0.0371, 0.1834, 0.1875], ["Co", "4e", 0.2365, 0.1001, 0.7865], ["H", "4e", 0.3334, 0.026, 0.1409], ["H", "4e", 0.4661, 0.117, 0.1513], ["C", "4e", 0.002, 0.5369, 0.0766], ["C", "4e", 0.2918, 0.6503, 0.7116], ["C", "4e", 0.44, 0.7334, 0.7461], ["O", "4e", 0.0771, 0.6607, 0.672], ["O", "4e", 0.1089, 0.1041, 0.4816], ["O", "4e", 0.1145, 0.5251, 0.248], ["O", "4e", 0.3238, 0.0857, 0.0919], ["O", "4e", 0.3484, 0.2246, 0.7639], ["O", "4e", 0.3437, 0.6983, 0.2826], ["O", "4e", 0.4015, 0.5801, 0.726]], "relaxed_in": "r²SCAN+U+rVV10 (U = 2.3 eV on Co)", "starting_structure": "a measured one from the Crystallography Open Database"}, "ground_state": {"method": "r²SCAN+U+rVV10", "program": "dft", "energy_above_hull_meV_per_atom": 76, "magnetic_order": "antiferromagnetic"}, "notes_on_the_results": {"notes": ["The remaining notes are on the crystal's structure and ground state.", "The electrons with a U may settle in several states, and this is the lowest that a search found in this cell."]}, "run_times": {"this_property": ["r²SCAN+U+rVV10 single point with electric field gradients (112 atoms, 40 k-points, spin-polarised): 14 min on 16 vCPUs (AMD EPYC)."]}}